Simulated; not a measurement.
{"formula": "TaMo2O8", "space_group": "Cm", "property": "phonon spectrum", "method": {"name": "harmonic phonons by finite displacements in r²SCAN+U", "program": "The DFT code for the forces and phonopy 4.13 for the interpolation, with our own scripts for the force constants and sums", "known_error": "In our tests of r²SCAN on magnetic insulators, mostly with a U, the highest optical frequency at Γ, without any longitudinal shift, was typically 1% from the measured one and at worst 35% (17 crystals), and the entropy, which lacks the spins' part, up to 22% too low (4)."}, "notes": ["The force constants are from frozen waves at 6 distinct wavevectors, on a superlattice that is at least 11 Å across. One further wave was calculated apart, and the interpolation doesn't use it.", "The LO–TO splitting is from Born charges and ε∞ found by perturbation theory with PBEsol+U, on the crystal as relaxed in PBEsol+U, with a U of 4.38 eV on Mo, so the longitudinal modes and the highest frequency are less sure than the rest.", "The optical frequencies at Γ are without the shift of the longitudinal modes.", "The sums over the modes are given whether or not the crystal survives to each temperature, and leave out anharmonicity, thermal expansion and the spins' part.", "An instability between the calculated wavevectors could be missed, as could a weak one to a uniform strain.", "The Debye temperature is that of a Debye spectrum with the same mean frequency, and can lie far from the usual one, which rests on the sound waves.", "Wavevectors q are in the reciprocal axes of the conventional cell.", "The values leave out spin–orbit coupling.", "The remaining notes are on the crystal's structure and ground state.", "The gap in r²SCAN+U may be too narrow, but a U on Mo or W can also open a gap in a crystal that is really a metal.", "r²SCAN+U can choose the wrong magnetic order, or give one to a crystal that really has none.", "A U can give moments to a compound with one d electron that really has none, as it does the metal SrVO₃, and VO₂, whose ions really pair."], "caution": "Some of these results are doubtful; see the notes after them.", "values": {"has_imaginary_modes": false, "highest_frequency_cm-1": 1033, "optical_frequencies_at_gamma_cm-1": [26, 82, 104, 125, 130, 170, 193, 195, 213, 216, 226, 271, 285, 314, 316, 330, 347, 353, 357, 374, 388, 420, 659, 718, 796, 803, 810, 910, 991, 1028], "highest_longitudinal_frequency_at_gamma_cm-1": 1030, "frequencies_at_zone_boundary_cm-1": {"q = (1, 0, 0)": [20, 46, 46, 96, 130, 148, 172, 176, 180, 188, 203, 223, 241, 247, 265, 286, 297, 306, 313, 346, 347, 357, 379, 390, 422, 647, 770, 804, 804, 907, 948, 998, 1019], "q = (1/2, 1/2, 1/2)": [21, 56, 80, 94, 116, 146, 158, 166, 185, 197, 208, 217, 228, 237, 260, 270, 299, 304, 309, 338, 341, 358, 367, 404, 424, 701, 762, 790, 810, 889, 956, 1001, 1022], "q = (0, 0, 1/2)": [35, 40, 48, 59, 84, 93, 123, 150, 166, 171, 188, 214, 235, 243, 279, 290, 302, 316, 343, 352, 358, 366, 380, 384, 425, 659, 721, 803, 804, 879, 956, 1009, 1027], "q = (1/2, 1/2, 0)": [52, 68, 89, 102, 129, 138, 144, 168, 173, 194, 211, 219, 238, 244, 258, 287, 292, 306, 318, 327, 340, 352, 377, 407, 424, 701, 755, 805, 812, 900, 956, 994, 1027], "q = (1, 0, 1/2)": [53, 80, 86, 99, 123, 136, 160, 167, 174, 181, 200, 225, 238, 268, 272, 279, 305, 306, 317, 344, 349, 352, 365, 384, 419, 648, 779, 804, 815, 885, 944, 1001, 1022]}, "dispersion_cm-1": {"(ζ, 0, 0)": {"ζ = 0": [0, 0, 0, 26, 83, 104, 128, 130, 170, 193, 195, 213, 219, 251, 285, 301, 314, 330, 331, 348, 353, 364, 374, 388, 420, 659, 792, 797, 803, 909, 935, 992, 1028], "ζ = 1/2": [22, 36, 38, 88, 121, 123, 156, 156, 180, 186, 195, 210, 226, 232, 283, 298, 301, 328, 333, 342, 345, 364, 379, 383, 419, 653, 782, 801, 803, 909, 945, 994, 1024], "ζ = 1": [20, 46, 46, 96, 130, 148, 172, 176, 180, 188, 203, 223, 241, 247, 265, 286, 297, 306, 313, 346, 347, 357, 379, 390, 422, 647, 770, 804, 804, 907, 948, 998, 1019]}, "(0, ζ, 0)": {"ζ = 0": [0, 0, 0, 26, 82, 105, 125, 136, 174, 195, 205, 216, 226, 244, 271, 285, 316, 321, 334, 347, 353, 357, 374, 391, 420, 718, 760, 796, 810, 910, 950, 991, 1028], "ζ = 1/2*": [56, 73, 97, 114, 121, 135, 142, 154, 175, 186, 209, 222, 243, 248, 268, 281, 293, 307, 311, 326, 342, 361, 370, 408, 426, 700, 759, 796, 813, 901, 957, 996, 1029], "ζ = 1": [20, 46, 46, 96, 130, 148, 172, 176, 180, 188, 203, 223, 241, 247, 265, 286, 297, 306, 313, 346, 347, 357, 379, 390, 422, 647, 770, 804, 804, 907, 948, 998, 1019]}, "(0, 0, ζ)": {"ζ = 0": [0, 0, 0, 26, 82, 104, 126, 130, 170, 193, 201, 213, 218, 238, 277, 303, 314, 324, 330, 353, 357, 365, 374, 388, 421, 659, 718, 803, 806, 879, 960, 999, 1029], "ζ = 1/4*": [22, 23, 36, 43, 83, 100, 126, 137, 168, 184, 189, 219, 224, 240, 280, 300, 300, 322, 340, 353, 353, 365, 377, 386, 423, 659, 719, 803, 805, 879, 958, 1004, 1028], "ζ = 1/2": [35, 40, 48, 59, 84, 93, 123, 150, 166, 171, 188, 214, 235, 243, 279, 290, 302, 316, 343, 352, 358, 366, 380, 384, 425, 659, 721, 803, 804, 879, 956, 1009, 1027]}}, "density_of_states": {"bin_width_cm-1": 100, "percent_of_modes": [12, 19, 20, 20, 5, 0, 2, 6, 6, 5, 4]}, "mean_frequency_cm-1": 385, "mean_frequency_by_element_cm-1": {"Ta": 180, "Mo": 290, "O": 435}, "debye_temperature_of_the_mean_frequency_K": 739, "widest_gap_cm-1": 218, "branch_groups": [{"branches": 24, "range_cm-1": [0, 409], "kinetic_energy_percent": {"O": 67, "Mo": 21, "Ta": 12}}, {"branches": 1, "range_cm-1": [417, 429], "kinetic_energy_percent": {"O": 91}}, {"branches": 4, "range_cm-1": [647, 816], "kinetic_energy_percent": {"O": 86, "Mo": 13}}, {"branches": 1, "range_cm-1": [874, 910], "kinetic_energy_percent": {"O": 87, "Mo": 13}}, {"branches": 1, "range_cm-1": [936, 960], "kinetic_energy_percent": {"O": 97}}, {"branches": 1, "range_cm-1": [991, 1009], "kinetic_energy_percent": {"O": 90}}, {"branches": 1, "range_cm-1": [1016, 1033], "kinetic_energy_percent": {"O": 94}}], "zero_point_energy_meV_per_atom": 71.6, "vibrational_free_energy_meV_per_atom": {"50 K": 71, "100 K": 69, "200 K": 58, "298 K": 39, "600 K": -53, "1000 K": -229}, "vibrational_entropy_J_per_K_mol_atoms": {"50 K": 2.2, "100 K": 6.4, "200 K": 14.8, "298 K": 21.5, "600 K": 36.1, "1000 K": 48.0}, "isochoric_heat_capacity_J_per_K_mol_atoms": {"50 K": 3.7, "100 K": 8.9, "200 K": 15.2, "298 K": 18.5, "600 K": 22.6, "1000 K": 24.0}, "isochoric_specific_heat_at_298_K_J_per_g_K": 0.406, "mean_on_site_force_constant_N_per_m": {"Ta": 542, "Mo": 817, "O": 264}, "rms_displacement_along_one_axis_at_298_K_Å": null, "rms_displacement_along_one_axis_at_0_K_Å": null, "rms_displacement_by_axis_at_298_K_Å": null}, "structure": {"cell": {"a": 9.423, "b": 5.896, "c": 6.397, "beta": 96.24}, "sites": [["Ta", "2a", 0, 0, 0], ["Mo", "2a", 0.3617, 0, 0.3067], ["Mo", "2a", 0.6281, 0, 0.7107], ["O", "2a", 0.175, 0, 0.2404], ["O", "2a", 0.4055, 0, 0.5822], ["O", "2a", 0.6746, 0, 0.463], ["O", "2a", 0.8196, 0, 0.8572], ["O", "4b", 0.0837, 0.2287, 0.8494], ["O", "4b", 0.4309, 0.2476, 0.1986]], "relaxed_in": "r²SCAN+U (U = 2.7 eV on Mo)", "starting_structure": "a calculated one from the Alexandria database"}, "ground_state": {"method": "r²SCAN+U", "program": "dft", "energy_above_hull_meV_per_atom": 44, "magnetic_order": "antiferromagnetic"}, "notes_on_the_results": {"notes": ["No mode is imaginary at the wavevectors that were calculated. Between them the interpolation dips to 35i cm⁻¹ in a few modes, which is probably its own error. Calculated directly at q = (1/2, 0, 0), where it gave 31i, the lowest mode is 22 cm⁻¹. At its other dips, calculated directly, the lowest mode is 34 cm⁻¹ at q = (1/4, 0, 1/4).", "The zone's boundary is listed only where a wave doubles the cell. The softest mode there has 87% of its kinetic energy on O and 13% on Mo. O moves furthest.", "The displacements are unsettled and may be far off, and the sums at 50 to 200 K are less sure than the rest, since they rest on the longest waves, which the interpolation makes too soft.", "The forces are those of its calculated antiferromagnetic order at 0 K.", "The dispersion's lines are in the reciprocal axes of the conventional cell, and run from Γ up to the wave that doubles the primitive cell. A point with * is interpolated, which is least sure for the lowest branches, and can make a real mode imaginary. At ζ = 0 the longitudinal modes have their shift for that direction. Here the interpolation may well make the lowest modes too soft."]}, "run_times": {"this_property": ["r²SCAN+U single point, 208 runs (spin-polarised): from 16 s (22 atoms, 64 k-points) to 3.0 min (88 atoms, 18 k-points) on 16 vCPUs, summing to 3.0 h.", "PBEsol+U single point, 4 runs (22 atoms, spin-polarised): from 9 s (18 k-points, light settings) to 20 s (24 k-points) on 4 vCPUs (AMD EPYC), summing to 61 s.", "PBEsol+U single point (22 atoms, 120 k-points, spin-polarised): 21 s on 16 vCPUs (AMD EPYC).", "PBEsol+U search for the lowest filling of the orbitals, 2 runs (22 atoms, 8 k-points, spin-polarised, light settings): 8 to 41 s each on 4 vCPUs (AMD EPYC).", "PBEsol+U relaxation (22 atoms, 24 k-points, spin-polarised, 9 steps): 30 s on 16 vCPUs (AMD EPYC).", "PBEsol+U single point with band energies, 2 runs (22 atoms, 120 k-points, spin-polarised): 26 s (bands at 30 k-points) and 48 s (bands at 85 k-points) on 16 vCPUs (AMD EPYC).", "PBEsol+U DFPT permittivity and Born charges with their ground state (22 atoms, 48 k-points, 288-point k-mesh for the field's response in a reduced basis, spin-polarised): 6.7 min on 16 vCPUs (AMD EPYC).", "phonopy, phonon spectrum and thermal properties from given force constants (11 atoms): 9 s on 4 vCPUs (Intel Xeon).", "phonopy, phonon density of states from given force constants (11 atoms): 4 s on 4 vCPUs (Intel Xeon).", "phonopy, phonon dispersion from given force constants (11 atoms): 2 s on 4 vCPUs (Intel Xeon).", "Together these used 51 vCPU-hours."]}}